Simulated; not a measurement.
{"formula": "Sr2InSbS5", "space_group": "Cmc2_1", "property": "infrared spectrum", "method": {"name": "r²SCAN+rVV10, from the harmonic vibrations at Γ and the Born charges, with the response to a field in r²SCAN", "program": "dft", "known_error": "In our tests of r²SCAN on 200 measured infrared and Raman lines of 41 crystals, half of the frequencies were within 1.6% and nine in ten within 7%, soft ones worst, but no intensity was compared with a measurement."}, "notes": ["By symmetry, the optical modes are 9A2, seen in Raman spectra alone; and 17A1 + 8B1 + 17B2, seen in both Raman and infrared spectra.", "Only a few kinds of bond are examined in naming a mode's motion, so it may also stretch others.", "The lines are at their harmonic, transverse frequencies, and a negative one is imaginary. Stability away from Γ wasn't calculated. Intensities are areas, averaged over directions and for a mole of the formula as it's written. A relative one has the largest as 100, and is null where symmetry forbids the line. Brackets give the direction of the field that is absorbed. Only the main shares of the kinetic energy are given.", "The values leave out spin–orbit coupling.", "The remaining notes are on the crystal's structure and ground state.", "The gap in r²SCAN+rVV10 is typically 20 to 30% too narrow, by our tests."], "caution": "Some of these results are doubtful; see the notes after them.", "values": {"infrared_active_lines": 42, "strongest_line_cm-1": null, "as_calculated_for_the_unstable_structure": {"strongest_line_cm-1": null, "its_intensity_km_per_mol": null, "total_intensity_km_per_mol": 4507, "highest_polar_longitudinal_frequency_cm-1": 362, "lines": [{"frequency_cm-1": -64, "symmetry": "B1 (∥ a)", "relative_intensity": 100, "raman_active": true, "kinetic_energy": "S 51%, Sb 47%", "motion": "stretches Sb–S"}, {"frequency_cm-1": -34, "symmetry": "A2", "relative_intensity": null, "raman_active": true, "kinetic_energy": "Sb 84%", "motion": "stretches Sb–S"}, {"frequency_cm-1": 49, "symmetry": "A1 (∥ c)", "relative_intensity": 0, "raman_active": true, "kinetic_energy": "In 37%, Sb 26%, S 24%"}, {"frequency_cm-1": 62, "symmetry": "A1 (∥ c)", "relative_intensity": 0, "raman_active": true, "kinetic_energy": "Sr 54%, S 23%, In 19%"}, {"frequency_cm-1": 66, "symmetry": "A2", "relative_intensity": null, "raman_active": true, "kinetic_energy": "In 47%, Sr 27%, S 26%"}, {"frequency_cm-1": 68, "symmetry": "B2 (∥ b)", "relative_intensity": 0, "raman_active": true, "kinetic_energy": "Sr 57%, Sb 30%"}, {"frequency_cm-1": 70, "symmetry": "A1 (∥ c)", "relative_intensity": 1, "raman_active": true, "kinetic_energy": "Sr 41%, In 32%, S 15%"}, {"frequency_cm-1": 71, "symmetry": "A2", "relative_intensity": null, "raman_active": true, "kinetic_energy": "Sr 55%, In 29%"}, {"frequency_cm-1": 72, "symmetry": "B1 (∥ a)", "relative_intensity": 0, "raman_active": true, "kinetic_energy": "In 60%, Sr 22%, S 17%"}, {"frequency_cm-1": 79, "symmetry": "B2 (∥ b)", "relative_intensity": 0, "raman_active": true, "kinetic_energy": "Sr 44%, Sb 26%, S 15%"}, {"frequency_cm-1": 83, "symmetry": "B1 (∥ a)", "relative_intensity": 11, "raman_active": true, "kinetic_energy": "S 41%, Sr 30%, Sb 26%"}, {"frequency_cm-1": 83, "symmetry": "A2", "relative_intensity": null, "raman_active": true, "kinetic_energy": "Sr 82%"}, {"frequency_cm-1": 85, "symmetry": "B2 (∥ b)", "relative_intensity": 0, "raman_active": true, "kinetic_energy": "In 60%, S 23%, Sr 17%"}, {"frequency_cm-1": 93, "symmetry": "A1 (∥ c)", "relative_intensity": 13, "raman_active": true, "kinetic_energy": "S 39%, Sr 34%, Sb 22%"}, {"frequency_cm-1": 95, "symmetry": "B1 (∥ a)", "relative_intensity": 0, "raman_active": true, "kinetic_energy": "Sr 94%"}, {"frequency_cm-1": 95, "symmetry": "B2 (∥ b)", "relative_intensity": 4, "raman_active": true, "kinetic_energy": "In 41%, Sr 30%, S 22%"}, {"frequency_cm-1": 99, "symmetry": "A1 (∥ c)", "relative_intensity": 4, "raman_active": true, "kinetic_energy": "Sr 48%, Sb 24%"}, {"frequency_cm-1": 102, "symmetry": "B2 (∥ b)", "relative_intensity": 4, "raman_active": true, "kinetic_energy": "Sr 47%, S 25%, Sb 17%"}, {"frequency_cm-1": 106, "symmetry": "A2", "relative_intensity": null, "raman_active": true, "kinetic_energy": "S 82%"}, {"frequency_cm-1": 112, "symmetry": "B2 (∥ b)", "relative_intensity": 0, "raman_active": true, "kinetic_energy": "Sr 63%, Sb 28%"}, {"frequency_cm-1": 120, "symmetry": "A1 (∥ c)", "relative_intensity": 0, "raman_active": true, "kinetic_energy": "Sr 46%, S 23%, In 19%"}, {"frequency_cm-1": 127, "symmetry": "A1 (∥ c)", "relative_intensity": 5, "raman_active": true, "kinetic_energy": "Sr 71%, S 27%"}, {"frequency_cm-1": 142, "symmetry": "B2 (∥ b)", "relative_intensity": 0, "raman_active": true, "kinetic_energy": "Sr 54%, S 25%, Sb 18%"}, {"frequency_cm-1": 152, "symmetry": "A1 (∥ c)", "relative_intensity": 0, "raman_active": true, "kinetic_energy": "S 65%, Sb 16%, Sr 16%"}, {"frequency_cm-1": 154, "symmetry": "B2 (∥ b)", "relative_intensity": 25, "raman_active": true, "kinetic_energy": "S 63%, Sr 23%"}, {"frequency_cm-1": 163, "symmetry": "B1 (∥ a)", "relative_intensity": 1, "raman_active": true, "kinetic_energy": "S 97%"}, {"frequency_cm-1": 167, "symmetry": "A2", "relative_intensity": null, "raman_active": true, "kinetic_energy": "S 88%"}, {"frequency_cm-1": 169, "symmetry": "B2 (∥ b)", "relative_intensity": 24, "raman_active": true, "kinetic_energy": "S 83%"}, {"frequency_cm-1": 170, "symmetry": "A1 (∥ c)", "relative_intensity": 0, "raman_active": true, "kinetic_energy": "S 57%, Sb 23%, Sr 20%"}, {"frequency_cm-1": 177, "symmetry": "A1 (∥ c)", "relative_intensity": 20, "raman_active": true, "kinetic_energy": "S 76%"}, {"frequency_cm-1": 178, "symmetry": "A2", "relative_intensity": null, "raman_active": true, "kinetic_energy": "S 87%"}, {"frequency_cm-1": 179, "symmetry": "B1 (∥ a)", "relative_intensity": 35, "raman_active": true, "kinetic_energy": "S 79%, Sr 20%"}, {"frequency_cm-1": 185, "symmetry": "B2 (∥ b)", "relative_intensity": 0, "raman_active": true, "kinetic_energy": "S 91%"}, {"frequency_cm-1": 205, "symmetry": "A1 (∥ c)", "relative_intensity": 13, "raman_active": true, "kinetic_energy": "S 83%"}, {"frequency_cm-1": 207, "symmetry": "A2", "relative_intensity": null, "raman_active": true, "kinetic_energy": "S 97%", "motion": "stretches Sb–S"}, {"frequency_cm-1": 210, "symmetry": "B2 (∥ b)", "relative_intensity": 27, "raman_active": true, "kinetic_energy": "S 85%"}, {"frequency_cm-1": 216, "symmetry": "B1 (∥ a)", "relative_intensity": 6, "raman_active": true, "kinetic_energy": "S 99%", "motion": "stretches Sb–S"}, {"frequency_cm-1": 232, "symmetry": "B2 (∥ b)", "relative_intensity": 0, "raman_active": true, "kinetic_energy": "S 86%"}, {"frequency_cm-1": 235, "symmetry": "A1 (∥ c)", "relative_intensity": 8, "raman_active": true, "kinetic_energy": "S 91%"}, {"frequency_cm-1": 246, "symmetry": "A1 (∥ c)", "relative_intensity": 1, "raman_active": true, "kinetic_energy": "S 94%", "motion": "stretches Sb–S"}, {"frequency_cm-1": 256, "symmetry": "B2 (∥ b)", "relative_intensity": 1, "raman_active": true, "kinetic_energy": "S 93%"}, {"frequency_cm-1": 275, "symmetry": "A1 (∥ c)", "relative_intensity": 0, "raman_active": true, "kinetic_energy": "S 89%", "motion": "stretches In–S"}, {"frequency_cm-1": 280, "symmetry": "B2 (∥ b)", "relative_intensity": 0, "raman_active": true, "kinetic_energy": "S 91%", "motion": "stretches In–S"}, {"frequency_cm-1": 286, "symmetry": "A1 (∥ c)", "relative_intensity": 10, "raman_active": true, "kinetic_energy": "S 80%, In 18%", "motion": "stretches In–S"}, {"frequency_cm-1": 290, "symmetry": "B2 (∥ b)", "relative_intensity": 11, "raman_active": true, "kinetic_energy": "S 84%"}, {"frequency_cm-1": 310, "symmetry": "A1 (∥ c)", "relative_intensity": 0, "raman_active": true, "kinetic_energy": "S 86%", "motion": "stretches Sb–S"}, {"frequency_cm-1": 311, "symmetry": "B2 (∥ b)", "relative_intensity": 12, "raman_active": true, "kinetic_energy": "S 87%", "motion": "stretches Sb–S"}, {"frequency_cm-1": 311, "symmetry": "B1 (∥ a)", "relative_intensity": 17, "raman_active": true, "kinetic_energy": "S 83%, In 17%", "motion": "stretches In–S"}, {"frequency_cm-1": 313, "symmetry": "A2", "relative_intensity": null, "raman_active": true, "kinetic_energy": "S 84%, In 16%", "motion": "stretches In–S"}, {"frequency_cm-1": 341, "symmetry": "A1 (∥ c)", "relative_intensity": 9, "raman_active": true, "kinetic_energy": "S 85%", "motion": "stretches In–S"}, {"frequency_cm-1": 360, "symmetry": "B2 (∥ b)", "relative_intensity": 1, "raman_active": true, "kinetic_energy": "S 80%, In 20%", "motion": "stretches In–S"}]}}, "structure": {"cell": {"a": 4.04, "b": 17.689, "c": 12.366}, "sites": [["Sr", "4a", 0, 0.1104, 0], ["Sr", "4a", 0, 0.1297, 0.377], ["In", "4a", 0, 0.4433, 0.2373], ["Sb", "4a", 0, 0.2195, 0.6628], ["S", "4a", 0, 0.0429, 0.624], ["S", "4a", 0, 0.2806, 0.0179], ["S", "4a", 0, 0.3125, 0.323], ["S", "4a", 0, 0.3585, 0.6849], ["S", "4a", 0, 0.4942, 0.9111]], "relaxed_in": "r²SCAN+rVV10", "starting_structure": "a calculated one from the Alexandria database"}, "ground_state": {"method": "r²SCAN+rVV10", "program": "dft", "energy_above_hull_meV_per_atom": 14, "magnetic_order": "none"}, "notes_on_the_results": {"notes": ["The mode at 64i cm⁻¹ would give the strongest line if its frequency were real. No line or strength counts as a value, since the structure is unstable.", "The Born charges, as means over directions and each element's atoms, are 2.71 for Sr, 2.82 for In, 4.40 for Sb and −2.53 for S. A line's dipole needn't follow from the mean Born charges, since their principal values run from 2.22 to 3.28 for In, from 2.84 to 6.80 for Sb and from −4.78 to −1.36 for S.", "An imaginary frequency means that in r²SCAN+rVV10 the crystal would distort along that vibration. Moving the atoms along the vibration at 64i cm⁻¹ would lower the space group to Cc."]}, "run_times": {"this_property": ["r²SCAN+rVV10 finite-difference Γ-point phonons with their ground state (18 atoms, 40 k-points): 2.7 min on 16 vCPUs (AMD EPYC).", "r²SCAN DFPT permittivity and Born charges with their ground state (18 atoms, 40 k-points, further k-points of its own for the field's response): 63 s on 16 vCPUs (AMD EPYC).", "Together these used 59 vCPU-minutes."]}}